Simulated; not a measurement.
{"formula": "TiS3", "space_group": "P2_1/m", "property": "relaxed structure and ground state", "method": {"name": "rev-vdW-DF2", "program": "VASP 6.6.1", "in_general": "The crystal is relaxed with density functional theory in VASP, a plane-wave PAW code, using rev-vdW-DF2, a nonlocal van der Waals functional, with spin. DFT starts from a learned potential's guess (PET-MAD or PET-OMat) where that lies near the starting structure, and from the starting structure too where the guess goes far. A few collinear magnetic orders are tried wherever a moment survives, and the relaxation keeps the starting symmetry unless such an order lowers it. All this is at 0 K, for perfectly ordered crystals, without zero-point energy, spin–orbit coupling or a Hubbard U. VASP gives the energies, forces and stresses, and our own optimiser moves the atoms and the cell, with the stress corrected for the finite cutoff."}, "structure": {"cell": {"a": 4.973, "b": 3.394, "c": 8.79, "beta": 97.21}, "sites": [["Ti", "2e", 0.2162, 0.25, 0.3465], ["S", "2e", 0.0313, 0.25, 0.823], ["S", "2e", 0.6182, 0.25, 0.8272], ["S", "2e", 0.7382, 0.25, 0.4491]], "relaxed_in": "rev-vdW-DF2", "starting_structure": "a measured one from the Crystallography Open Database", "before_relaxation": {"space_group": "P2_1/m", "cell": {"a": 4.948, "b": 3.379, "c": 8.748, "beta": 97.62}, "sites": [["Ti", "2e", 0.2128, 0.25, 0.349], ["S", "2e", 0.0386, 0.25, 0.8236], ["S", "2e", 0.6117, 0.25, 0.827], ["S", "2e", 0.7399, 0.25, 0.4486]]}}, "values": {"volume_Å3_per_atom": 18.4, "density_g_per_cm3": 3.25, "formation_energy_eV_per_atom": -1.087, "band_gap_eV": 0.26, "least_direct_gap_eV": 0.29, "magnetic_order": "none"}, "measured": ["Measured at 293 K: a = 4.948 Å, b = 3.379 Å, c = 8.748 Å and β = 97.62° (Lipatov et al., Nanoscale, 2015; COD 1520546). The relaxed volume is 1.5% larger. In the measured cell, the relaxed fractional coordinates put every atom within 0.04 Å of its measured place."], "notes_on_the_results": {"notes": ["Relaxed TiS₃: space group P2_1/m, 8 atoms in the primitive cell, 18.40 Å³ per atom, 3.25 g/cm³", "Neighbours: Ti has 8 S at 2.46 to 2.65 Å. S1 has 1 S at 2.06 Å and 2 Ti at 2.48 Å. S2 has 1 S at 2.06 Å and 2 Ti at 2.49 Å. S3 has 4 Ti (2 at 2.46, 1 at 2.64 and 1 at 2.65 Å). The shortest Ti–Ti distance is 3.39 Å.", "The strongest bonds, judged by their lengths, form layers, and the shortest contact between those is S–S at 3.59 Å.", "Formation energy: −1.087 eV per atom, from ω-Ti (space group P6/mmm; rev-vdW-DF2 puts this form 11 meV per atom lower than hcp Ti) and orthorhombic S₈ (space group Fddd).", "Magnetism: no moments. No lower state came from starting with parallel or opposed spins.", "Band gap (rev-vdW-DF2): 0.26 eV, indirect, from Γ to the zone-boundary point k = (0, 0, 0.5). The least direct gap is 0.29 eV, at the zone-boundary point k = (0, 0, 0.5). Here k is in the reciprocal axes of the conventional cell."]}, "run_times": {"this_calculation": ["VASP, rev-vdW-DF2 single point, 4 runs (8 atoms): from 35 s (36 k-points, spin-polarised, light settings) to 84 s (144 k-points) on 16 vCPUs, summing to 3.4 min.", "The learned potential PET-OMat, finite-difference Hessian to precondition DFT's relaxation, 2 runs (8 atoms): 10 to 11 s each on 4 vCPUs (AMD EPYC).", "VASP, rev-vdW-DF2 relaxation, 2 runs (8 atoms): 2.6 min (150 k-points, 3 steps) and 4.2 min (72 k-points, 6 steps) on 16 vCPUs.", "VASP, rev-vdW-DF2 single point with band energies (8 atoms, 150 k-points, bands at 277 k-points): 1.9 min on 16 vCPUs (AMD EPYC).", "Together these used 3.2 vCPU-hours."]}}